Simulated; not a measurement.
{"formula": "Sc3Zn7Ga2", "space_group": "R-3m", "property": "plasma frequency and Fermi velocity", "method": {"name": "r²SCAN", "program": "The DFT code and BoltzTraP2 26.3.1", "known_error": "In our tests on 28 metals, its plasma frequencies missed the measured ones by 13% in the median and were mostly too high, most of all in the magnets Fe and FeSn, at 1.7 and 2.6 times the measured."}, "notes": ["BoltzTraP2 interpolated the bands from 8971 irreducible k-points. The sums over the Fermi surface are at 300 K, without spin–orbit coupling, averaged over magnetic domains. The plasma frequency is Drude's, unscreened. All electrons are taken to have one mean free path λ, which isn't calculated. Correlations that make electrons heavier are left out.", "These are the figures of the magnetic order that is given, and can change much with that order."], "caution": "The crystal's structure or ground state is in some doubt; see the notes after the results.", "values": {"plasma_frequency_eV": 3.33, "rms_fermi_velocity_1e5_m_per_s": 3.36, "resistivity_times_mean_free_path_1e-16_ohm_m2": 16.2, "lowest_plasma_frequency_eV": 3.31, "highest_plasma_frequency_eV": 3.35, "resistivity_times_mean_free_path_along_best_axis_1e-16_ohm_m2": 16.1, "resistivity_times_mean_free_path_along_worst_axis_1e-16_ohm_m2": 16.3}, "structure": {"cell": {"a": 5.235, "c": 24.862}, "sites": [["Sc", "3a", 0, 0, 0], ["Sc", "6c", 0, 0, 0.1422], ["Zn", "3b", 0, 0, 0.5], ["Zn", "18h", 0.1631, 0.8369, 0.2484], ["Ga", "6c", 0, 0, 0.3349]], "relaxed_in": "r²SCAN", "starting_structure": "a calculated one from the Alexandria database"}, "ground_state": {"method": "r²SCAN", "program": "dft", "energy_above_hull_meV_per_atom": 117, "magnetic_order": "antiferromagnetic", "kind_of_order_is_decided_in_this_method": false}, "notes_on_the_results": {"notes": ["The plasma frequency is 3.35 eV in the ab plane and 3.31 along c, with a root mean square of 3.33. On their own k-mesh, these sums have 0.62 states per eV and atom at the Fermi level.", "The resistivity times λ is 16.3 × 10⁻¹⁶ Ω m² in the ab plane and 16.1 along c, with a harmonic mean of 16.2.", "The remaining notes are on the crystal's structure and ground state.", "The magnetic order is undecided, since the lowest states are too close to rank with confidence. DFT often gives a metal weak moments that the real one lacks, so this one's may not be real."]}, "run_times": {"this_property": ["r²SCAN single point with band energies, 28 runs (24 atoms, 256 k-points, spin-polarised): from 2.2 min (bands at 58 k-points) to 8.8 min (bands at 691 k-points) on 16 vCPUs, summing to 2.2 h.", "BoltzTraP2, band interpolation and Boltzmann transport, 5 runs (24 atoms, 22 bands): from 3 s (58 irreducible k-points) to 31 s (3,007 irreducible k-points) on 4 vCPUs (AMD EPYC), summing to 52 s.", "BoltzTraP2, band interpolation and Boltzmann transport (24 atoms, 22 bands, 8,971 irreducible k-points): 4.2 min on 32 vCPUs (AMD EPYC).", "Together these used 38 vCPU-hours."]}}